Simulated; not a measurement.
{"formula": "CaAl2O(BO3)2", "space_group": "R-3c", "property": "orbital make-up of the electronic states", "method": {"name": "r²SCAN, with Löwdin's projections of the states", "program": "our DFT code", "known_error": "In our tests on 61 crystals, our DFT code and VASP agreed within 0.05 eV on a centre and 1 point on a share nine times in ten, but another choice of orbitals often changes a share by 10 to 60% of itself, and typically moves a centre by 0.1 eV, or by 0.3 for an early metal's d and 0.7 for a metal's p."}, "notes": ["Our DFT code projects the states on free atoms' orbitals, made orthogonal by Löwdin's method, and our own script averages over energy, so counts and shares are approximate.", "A shell's centre is the mean energy of the middle 80% of its filled states, over all its element's atoms, and its marks are the means around their 10% and 90% points. Its count includes its share of the bonds, so a formally empty shell has one too.", "What a shell has below the lowest energy that is counted, as in the 2s bands of N, O and F, is left out, so its count can be short.", "Energies are from the valence-band top, and states are counted down to −12 eV. A shell may have gaps between its marks, so its centre is a mean and needn't be a level. Weight in a distant band can pull a mark far out, and the centre too.", "The shares of the highest filled and the lowest empty state are means over any states that are degenerate with them. Those within 0.3 eV can differ, since a flatter band nearby can outweigh that state.", "The empty d shell of Ca is projected on for the shares, and not for the counts.", "The d shell of Ca is wide enough to take in part of the neighbours' states, so its weight in the filled states can be too high.", "The remaining notes are on the crystal's structure and ground state.", "The gap in r²SCAN is typically 20 to 30% too narrow, by our tests."], "caution": "Some of these results are doubtful; see the notes after them.", "structure": {"cell": {"a": 4.821, "c": 46.664}, "sites": [["Ca", "6b", 0, 0, 0], ["Al", "12c", 0, 0, 0.2141], ["B", "12c", 0, 0, 0.1343], ["O", "6a", 0, 0, 0.25], ["O", "36f", 0.0316, 0.4033, 0.0314]], "relaxed_in": "r²SCAN", "starting_structure": "a calculated one from the Materials Project"}, "values": {"filled_shells": {"Al 3p": {"electrons_per_atom": 0.7, "centre_eV": -3.33, "lower_mark_eV": -6.1, "upper_mark_eV": -0.4}, "B 2p": {"electrons_per_atom": 1.0, "centre_eV": -4.58, "lower_mark_eV": -5.8, "upper_mark_eV": -3.1}, "O 2p": {"electrons_per_atom": 5.1, "centre_eV": -2.66, "lower_mark_eV": -6.1, "upper_mark_eV": -0.4}}, "shares_within_0.3_eV_of_the_valence_band_top_percent": {"O 2p": 94, "Al 3p": 4, "the rest": 2}, "shares_within_0.3_eV_of_the_conduction_band_bottom_percent": {"Al 3p": 10, "B 2p": 2, "O 2p": 2, "Ca 3d": 1, "the rest": 85}, "shares_of_the_highest_filled_state_percent": {"O 2p": 96, "Al 3p": 3, "the rest": 1}, "shares_of_the_lowest_empty_state_percent": {"Al 3p": 7, "B 2p": 2, "Ca 3d": 1, "the rest": 90}}, "ground_state": {"method": "r²SCAN", "program": "our DFT code", "energy_above_hull_meV_per_atom": 20, "magnetic_order": "none"}, "notes_on_the_results": {"notes": ["The rest of the states lies in shells that aren't named, such as most elements' outer s, or in no orbital, as between the atoms. At the conduction-band bottom it is so large that the named shells are a poor description. Most metals' empty p shells aren't projected on, so their neighbours' counts and shares take in part of that weight."]}, "run_times": {"this_property": ["Our DFT code, r²SCAN single point with density of states, 2 runs (24 atoms, 6×6×6 k-mesh, 13×13×13 k-mesh for the density of states): 35 to 36 s each on 16 vCPUs (AMD EPYC).", "Of these, the runs added for the analysis of the shells (methods run: r²SCAN) used 9.3 vCPU-minutes.", "Of these, the runs added for the analysis of the band edges (methods run: r²SCAN) used 9.6 vCPU-minutes.", "A calculation may also rest on runs that weren't added for it."]}}